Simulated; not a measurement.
{"material": "amorphous Zr₃₉Ti₃₅Si₂₆ oxide", "nominal_atomic_percent": {"O": 66.67, "Si": 8.67, "Ti": 11.67, "Zr": 13.0}, "how_its_cells_were_made": "The learned potential PET-MAD-S 1.6 cooled 6 melts of about 100 atoms (starting temperature 3700 to 4300 K) at 82 to 96 K/ps, with its pressure corrected to DFT's, to 45% of their starting temperature, and then to 300 K in a few ps. VASP, in r²SCAN+rVV10 without spin, then relaxed each glass's atoms and volume at 0 K. Springs kept the hot anions from pairing. So fast a quench leaves more disorder than a real glass has, and the composition may really crystallise or unmix.", "cell": "Number 6 of 6. One cell's values scatter about the glass's.", "atoms_in_the_cell": {"O": 64, "Si": 8, "Ti": 11, "Zr": 13}, "structure": {"method": "A learned potential's quench, last relaxed in r²SCAN+rVV10 by our DFT code.", "cubic_cell_side_angstrom": 10.717, "positions_angstrom": {"O": [[7.36, 6.08, 5.96], [7.08, 0.24, 5.75], [3.59, 9.03, 1.83], [10.63, 1.18, 10.38], [2.35, 9.92, 10.56], [1.8, 1.16, 8.39], [2.53, 6.54, 2.01], [6.26, 2.41, 10.54], [9.59, 6.25, 8.47], [6.02, 9.41, 10.48], [1.46, 4.09, 0.01], [5.63, 0.54, 1.26], [8.96, 1.97, 1.52], [8.59, 0.3, 3.65], [8.07, 0.49, 9.71], [8.4, 7.46, 0.15], [8.58, 3.58, 7.94], [2.25, 1.57, 0.82], [9.51, 5.44, 4.87], [4.4, 0.25, 6.21], [1.71, 3.63, 2.6], [3.12, 6.02, 10.41], [6.38, 9.54, 3.59], [9.46, 7.61, 2.51], [0.27, 0.9, 2.54], [4.09, 5.16, 3.2], [3.48, 3.2, 7.77], [5.14, 7.81, 7.16], [3.73, 5.63, 7.47], [1.27, 0.3, 5.85], [5.13, 4.8, 5.59], [6.34, 6.88, 9.32], [10.05, 9.29, 9.69], [4.36, 2.56, 4.86], [7.12, 5.12, 0.47], [0.8, 8.77, 4.67], [7.3, 5.13, 3.34], [3.3, 7.37, 5.27], [9.98, 4.0, 2.61], [5.95, 7.33, 1.25], [2.28, 4.94, 5.23], [9.62, 1.0, 7.27], [6.07, 10.1, 8.13], [4.47, 3.02, 1.91], [7.43, 3.51, 5.16], [0.85, 6.19, 3.86], [0.89, 8.9, 1.64], [3.06, 0.36, 3.58], [1.58, 6.75, 8.13], [10.08, 2.92, 5.56], [2.36, 9.08, 6.99], [6.76, 2.68, 2.46], [9.56, 3.94, 10.68], [6.07, 4.31, 8.42], [0.63, 3.89, 8.15], [9.2, 10.17, 1.14], [4.47, 1.03, 9.41], [3.93, 3.75, 10.17], [6.28, 1.82, 7.53], [3.69, 8.2, 9.24], [8.5, 8.74, 5.0], [10.57, 8.71, 7.06], [0.51, 7.24, 10.49], [2.02, 2.6, 5.57]], "Si": [[6.98, 6.69, 0.15], [5.7, 2.15, 1.34], [7.63, 9.97, 4.49], [9.39, 0.63, 2.31], [7.93, 5.05, 4.86], [1.01, 9.42, 6.14], [5.84, 0.39, 6.86], [9.54, 0.02, 10.23]], "Ti": [[3.21, 7.51, 7.14], [2.7, 6.34, 3.94], [3.54, 3.91, 6.05], [2.66, 0.81, 9.87], [6.27, 0.43, 9.91], [5.38, 8.46, 8.92], [5.04, 2.99, 8.97], [3.09, 1.06, 5.17], [10.7, 7.64, 8.6], [9.74, 4.45, 8.92], [9.95, 8.21, 0.86]], "Zr": [[3.07, 4.58, 1.33], [0.6, 1.96, 7.01], [8.26, 2.21, 6.55], [5.88, 5.86, 7.24], [0.36, 2.77, 1.08], [0.49, 4.14, 4.26], [2.0, 10.55, 1.93], [8.23, 3.96, 1.65], [5.53, 9.17, 1.83], [2.43, 4.79, 8.96], [9.99, 7.5, 4.36], [2.42, 7.8, 0.41], [5.5, 3.85, 3.75]]}}, "density": {"method": "The volume that VASP's r²SCAN+rVV10 gave after the learned potential's quench.", "known_error": "It was 4% from the measured density (root mean square) in 45 oxide glasses and dense films.", "g_per_cm3": 4.0}, "thermal_conductivity": {"method": "Calculated by the harmonic theory of Allen and Feldman, in r²SCAN+rVV10 without spin, by our plane-wave PAW DFT code. That relaxed the cell's atoms again at its volume, to 0.003 eV/Å, and found its force constants by perturbation theory, at 500 eV and Γ. They were interpolated to 4×4×4 wavevectors, with the long-ranged forces of the Born charges. A mode's diffusivity sums its couplings to the others by the heat flux, and we gave that sum's delta function a Gaussian's standard deviation of 1.3 meV, which is four spacings of the lower half of the modes. The modes have Bose–Einstein statistics, and the structure is frozen at every temperature. Anharmonicity, the long free paths of sound waves, any electrons' heat and a film's interfaces are left out.", "known_error": "It usually reads low, and it failed its check on films. For about 55 bulk oxide glasses at room temperature, it gave a median 0.8 of the measured value, and 0.65 to 1.1 for eight in ten. About a quarter of those were measured as diffusivities, which we multiplied by our own heat capacities. For 19 oxide and nitride films the median was 0.8 too, but that range was 0.5 to 1.6, and it predicted the changes between one laboratory's films no better than assuming none. In–Zn and In–Ga–Zn oxides read 0.45 to 0.75, and no oxide of Hf or Zr could be checked. Other temperatures are nearly unchecked, and the cold values can be much lower still, as Si₃N₄'s was at 100 K.", "at_300_k_w_per_m_k": 0.9, "along_x_y_and_z_at_300_k_w_per_m_k": [0.905, 0.864, 0.93], "by_temperature_w_per_m_k": {"100 K": 0.433, "150 K": 0.611, "200 K": 0.739, "250 K": 0.832, "300 K": 0.9, "400 K": 0.989, "500 K": 1.04, "600 K": 1.07}}, "dielectric_response": {"method": "Perturbation theory in r²SCAN+rVV10 by our DFT code, on a shifted 2×2×2 mesh, with the ions' part from the harmonic modes at Γ. One soft mode can dominate that part in a cell.", "known_error": "These weren't themselves checked against measurements. In 356 oxide cells both constants were a median 2% above those of a method in VASP, whose static constant erred by about 25% against measured oxides. That one was 1.6 to 1.8 times too high for five of nine films with much La or Zr, and only 0.4 to 0.6 of the four highest measured constants, those of Nb₂O₅, SrTa₂O₆, LaLuO₃ and a bismuth borate.", "electronic_dielectric_constant": 4.02, "static_dielectric_constant": 14.2, "mean_born_charges_e": {"O": -2.28, "Si": 3.75, "Ti": 4.58, "Zr": 5.05}}, "run_times": ["r²SCAN+rVV10 relaxation, perturbation theory with a field and Allen–Feldman sums in our DFT code (96 atoms): 426 s on 16 vCPUs (AMD EPYC)."]}